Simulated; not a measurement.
{"material": "amorphous SiO₂/largely crystalline HfO₂ with an oxide layer of 75% Nb and 25% Ge", "family": "dipole layers between amorphous silica and largely crystalline hafnia", "design": {"dopant": "Ge", "codopant": "Nb", "share": 75}, "added_cations_1e14_per_cm2": {"Ge": 1.81, "Nb": 5.44}, "method": "Learned potentials made this structure. NEP89 quenched the two films, and PET-MAD relaxed them, and then, with every mass set to 25 u, melted the middle of the stack at 5000 K, held it at 3200 K for 4.5 ps, cooled it to 1400 K in 9 ps and then to 100 K, and relaxed it. r²SCAN at 500 eV (PAW, Γ point, dipole correction) then relaxed it for up to 12 steps, towards 0.12 eV/Å. Atoms tagged 0 stayed where the potentials put them, and those tagged 2 moved as one body. The undoped stacks' and crystalline oxides' values were calculated beforehand in the DFT code, with the same PAW files. A threshold shift is the vacuum step of a blank, which is the same stack with a layer of HfO₂, less this stack's.", "check_against_measurements": "This method missed its check: for six elements, differences between mean shifts were 0.32 V off, where 0.25 was allowed and predicting no change gives 0.44. That supports a large change's direction, and not its size. The other quantities are unchecked. No measured shift was compared for Ge. No measured shift was compared for Nb.", "limits": "There is no silicon channel, gate metal or fixed charge, and the layer was put at the interface by hand. The potentials have no explicit long-range electrostatics. PET-MAD's energies favour large dipoles more than r²SCAN's do, so it probably exaggerates differences between layers. The slab's free faces can set its gap. The melt's height is fixed by an assumed volume for each oxide, which the added thickness mostly repeats.", "note": "This is one small glass. Its step scatters from glass to glass by 0.6 to 1.2 V, depending on the layer, so only the mean of many is a prediction. A state's shares are as the DFT code divides it among the atoms, and another division would give other shares.", "zero_of_the_shifts": "The blank only adds HfO₂ to HfO₂, which should shift nothing, yet its vacuum step lies 0.26 ± 0.05 V from that of the stack with no layer, for an unknown cause. So the zero of these shifts is unsure by about that much, and those from the blank were mostly more negative than the measured ones. This layer's mean shift is negative from the blank and positive from the stack with no layer, so the calculation doesn't show which way it moves a threshold.", "threshold_shift_of_all_cells_V": {"mean": -0.16, "standard_error": 0.061, "cells": 126, "mean_from_the_stack_with_no_layer": 0.1}, "r2SCAN": {"vacuum_step_hafnia_less_silica_eV": -2.207, "slab_gap_eV": 2.834, "highest_filled_state_shares": {"O": 0.97, "Si": 0.02, "Hf": 0.0, "Nb": 0.01, "Ge": 0.0}, "lowest_empty_state_shares": {"O": 0.31, "Si": 0.0, "Hf": 0.04, "Nb": 0.64, "Ge": 0.01}, "threshold_shift_V": 0.589, "largest_force_left_eV_per_angstrom": 0.096, "dopants": {"Ge": {"effective_coordination_number": 4.42, "oxygen_bond_angstrom": 1.802, "share_of_its_oxygens_on_Si": 0.0, "share_of_its_oxygens_on_Hf": 0.67}, "Nb": {"effective_coordination_number": 4.52, "oxygen_bond_angstrom": 1.904, "share_of_its_oxygens_on_Si": 0.42, "share_of_its_oxygens_on_Hf": 0.29}}, "Si_O_Si_bridges": 42, "oxygens_on_one_Si": 12, "O_O_bonds": 0}, "structure_from_the_learned_potentials": {"cell_angstrom": [10.5, 10.5, 30.0], "elements": "O O O O Si O Si O O O O O Si O O Si Si Si O Si Si O O O Si O Si O O Si O O O Si O O O O O Si Si O O Si O O O O O Si Si O O O O O O Si Si O Si O O O Si Si O O Si O O Si O O Hf Hf O O O O O O O O O Hf Hf O Hf O Hf Hf Hf Hf O O Hf O Hf O O O O O O O O Hf Hf O Hf Hf Hf O O O Hf O O O O O O Hf O Hf O O O O O O Hf Hf O O O Hf O O O O Hf Hf O O O O Nb Nb O O Ge O O O O Nb Nb O Nb Nb O O Ge O O O O O O", "tags": "101100001101111010111001000011101101111100010001011101000000111001010010112112121122211212111222212212111212222211222221211211111212212111122212111111111111111111111111111", "positions_angstrom": [[2.829, 7.532, 10.595], [8.443, 6.073, 7.983], [3.832, 6.866, 13.024], [6.092, 0.25, 12.468], [9.724, 2.888, 8.464], [2.887, 0.908, 8.169], [4.263, 3.494, 7.137], [10.034, 6.24, 5.973], [0.706, 9.317, 10.302], [10.314, 1.188, 15.608], [4.219, 4.968, 6.47], [9.294, 6.398, 10.454], [3.459, 1.814, 9.433], [5.233, 6.49, 10.629], [0.89, 4.143, 11.729], [7.697, 0.242, 5.994], [2.413, 3.804, 11.324], [8.454, 5.959, 6.35], [6.726, 2.039, 10.784], [10.072, 3.986, 12.65], [3.323, 8.065, 12.045], [3.634, 6.554, 8.332], [2.22, 6.694, 6.167], [8.852, 3.158, 11.982], [1.938, 1.7, 7.082], [7.77, 4.581, 5.76], [6.352, 8.117, 6.254], [4.83, 7.526, 6.11], [7.637, 4.323, 9.933], [5.996, 0.586, 10.865], [8.23, 0.664, 13.973], [3.028, 2.708, 6.381], [8.906, 8.806, 9.136], [8.782, 5.351, 9.369], [8.655, 2.882, 7.277], [9.082, 2.022, 9.669], [4.796, 8.771, 11.865], [2.177, 9.086, 12.513], [2.407, 2.367, 10.545], [8.062, 2.884, 10.614], [7.491, 9.409, 8.637], [9.236, 10.458, 5.551], [0.541, 7.594, 8.068], [0.685, 9.136, 11.904], [6.641, 9.567, 5.522], [3.904, 3.24, 8.729], [10.012, 4.357, 9.099], [6.727, 9.956, 9.97], [6.643, 8.289, 7.837], [3.758, 6.351, 9.946], [0.221, 2.784, 15.47], [10.474, 10.369, 12.708], [7.672, 0.173, 7.628], [10.35, 7.827, 12.322], [0.144, 10.117, 7.835], [0.609, 8.67, 5.667], [5.844, 3.1, 6.966], [0.024, 8.908, 8.916], [0.727, 7.261, 6.468], [7.322, 1.73, 5.442], [9.183, 6.764, 12.021], [0.015, 3.127, 13.915], [3.017, 4.982, 10.418], [1.306, 0.767, 5.91], [0.179, 10.134, 6.205], [6.655, 0.933, 13.818], [0.671, 2.4, 7.883], [7.698, 7.38, 12.188], [3.73, 6.478, 6.734], [7.495, 7.1, 5.708], [4.535, 0.9, 10.228], [7.357, 3.101, 6.348], [0.051, 4.201, 18.827], [7.431, 0.73, 18.546], [7.358, 7.146, 24.13], [1.156, 3.739, 20.482], [10.246, 8.93, 20.804], [8.506, 1.896, 24.558], [5.084, 3.668, 18.998], [8.832, 3.648, 22.745], [7.524, 5.395, 20.871], [10.15, 2.052, 20.814], [3.256, 5.392, 24.555], [0.859, 3.643, 22.552], [0.82, 8.896, 24.51], [1.022, 0.122, 20.374], [1.182, 4.634, 17.165], [8.508, 8.894, 24.558], [6.404, 3.603, 20.509], [6.107, 3.648, 22.545], [3.666, 9.044, 19.009], [3.633, 1.966, 19.168], [0.896, 7.117, 20.326], [7.359, 3.646, 24.131], [3.262, 8.9, 24.554], [6.066, 8.898, 24.499], [4.698, 8.898, 23.025], [4.321, 1.833, 17.164], [9.95, 8.897, 23.036], [3.261, 1.897, 24.554], [0.231, 8.828, 17.667], [3.578, 3.646, 22.737], [7.49, 1.666, 20.921], [4.429, 5.595, 17.308], [4.936, 4.311, 15.295], [3.582, 7.147, 22.745], [2.172, 1.972, 20.648], [4.698, 1.898, 23.024], [7.362, 0.145, 24.131], [0.817, 1.898, 24.513], [9.949, 1.897, 23.037], [2.111, 3.645, 24.135], [6.285, 0.049, 20.415], [6.05, 5.3, 12.906], [8.831, 7.149, 22.74], [6.061, 5.397, 24.502], [2.111, 7.146, 24.135], [6.108, 7.145, 22.543], [0.86, 7.149, 22.551], [4.998, 5.362, 20.901], [3.581, 0.149, 22.738], [2.446, 0.28, 18.89], [6.106, 0.501, 15.341], [2.116, 0.146, 24.136], [2.521, 3.716, 18.722], [6.254, 7.065, 20.436], [6.164, 8.007, 14.303], [9.945, 3.883, 16.386], [4.954, 1.841, 20.808], [0.814, 5.401, 24.503], [2.264, 5.426, 20.785], [8.504, 5.399, 24.554], [4.695, 5.396, 23.027], [3.685, 5.43, 19.259], [6.065, 1.899, 24.498], [4.982, 8.996, 20.908], [10.193, 5.392, 20.95], [8.852, 5.239, 19.343], [7.417, 8.79, 20.06], [8.834, 0.146, 22.745], [0.86, 0.145, 22.555], [6.109, 0.146, 22.545], [8.92, 8.973, 18.623], [9.945, 5.4, 23.03], [9.84, 0.368, 19.072], [1.736, 3.119, 15.995], [4.684, 7.255, 19.187], [0.95, 9.193, 15.06], [9.842, 10.209, 14.472], [5.799, 7.247, 12.461], [7.14, 6.099, 15.873], [7.626, 8.581, 17.137], [8.751, 1.702, 19.643], [5.041, 0.103, 18.78], [2.19, 8.755, 20.347], [8.087, 3.314, 19.211], [1.169, 6.323, 16.039], [6.068, 4.948, 16.93], [5.031, 3.954, 13.553], [1.92, 6.502, 18.571], [1.46, 8.106, 16.502], [6.034, 1.304, 17.063], [3.383, 3.63, 12.648], [9.581, 7.082, 19.066], [7.387, 7.853, 15.532], [8.847, 8.61, 14.823], [9.472, 5.47, 12.954], [6.715, 3.001, 16.818], [3.152, 8.619, 17.116], [6.202, 2.486, 13.654], [6.968, 5.758, 18.496]]}, "structure_after_r2SCAN": {"cell_angstrom": [10.5, 10.5, 30.0], "elements": "O O O O Si O Si O O O O O Si O O Si Si Si O Si Si O O O Si O Si O O Si O O O Si O O O O O Si Si O O Si O O O O O Si Si O O O O O O Si Si O Si O O O Si Si O O Si O O Si O O Hf Hf O O O O O O O O O Hf Hf O Hf O Hf Hf Hf Hf O O Hf O Hf O O O O O O O O Hf Hf O Hf Hf Hf O O O Hf O O O O O O Hf O Hf O O O O O O Hf Hf O O O Hf O O O O Hf Hf O O O O Nb Nb O O Ge O O O O Nb Nb O Nb Nb O O Ge O O O O O O", "tags": "101100001101111010111001000011101101111100010001011101000000111001010010112112121122211212111222212212111212222211222221211211111212212111122212111111111111111111111111111", "positions_angstrom": [[2.687, 7.54, 10.573], [8.443, 6.073, 7.983], [3.684, 6.847, 12.974], [5.856, 0.345, 12.465], [9.724, 2.888, 8.464], [2.887, 0.908, 8.169], [4.263, 3.494, 7.137], [10.034, 6.24, 5.973], [0.614, 9.317, 10.349], [9.987, 1.112, 15.594], [4.219, 4.968, 6.47], [9.18, 6.358, 10.484], [3.411, 1.83, 9.423], [5.097, 6.483, 10.634], [0.756, 4.122, 11.724], [7.697, 0.242, 5.994], [2.263, 3.822, 11.246], [8.454, 5.959, 6.35], [6.672, 2.009, 10.724], [9.933, 3.96, 12.638], [3.14, 8.064, 12.043], [3.634, 6.554, 8.332], [2.22, 6.694, 6.167], [8.717, 3.146, 11.962], [1.938, 1.7, 7.082], [7.77, 4.581, 5.76], [6.352, 8.117, 6.254], [4.83, 7.526, 6.11], [7.595, 4.282, 9.853], [5.911, 0.585, 10.844], [7.829, 0.644, 14.11], [3.028, 2.708, 6.381], [8.898, 8.8, 9.132], [8.754, 5.326, 9.355], [8.655, 2.882, 7.277], [9.077, 2.016, 9.662], [4.596, 8.799, 11.836], [1.985, 9.053, 12.57], [2.304, 2.382, 10.482], [8.001, 2.854, 10.56], [7.491, 9.409, 8.637], [9.236, 10.458, 5.551], [0.541, 7.594, 8.068], [0.495, 9.124, 11.951], [6.641, 9.567, 5.522], [3.904, 3.24, 8.729], [10.012, 4.357, 9.099], [6.68, 9.942, 9.977], [6.643, 8.289, 7.837], [3.626, 6.364, 9.934], [-0.18, 2.705, 15.448], [10.175, 10.313, 12.731], [7.672, 0.173, 7.628], [10.2, 7.791, 12.355], [0.144, 10.117, 7.835], [0.609, 8.67, 5.667], [5.844, 3.1, 6.966], [0.024, 8.908, 8.916], [0.727, 7.261, 6.468], [7.322, 1.73, 5.442], [9.036, 6.73, 12.042], [-0.14, 3.065, 13.886], [2.83, 5.005, 10.329], [1.306, 0.767, 5.91], [0.179, 10.134, 6.205], [6.288, 1.038, 13.859], [0.671, 2.4, 7.883], [7.568, 7.395, 12.198], [3.73, 6.478, 6.734], [7.495, 7.1, 5.708], [4.456, 0.904, 10.222], [7.357, 3.101, 6.348], [-0.809, 4.438, 18.796], [6.595, 0.981, 18.578], [6.479, 7.362, 24.128], [0.299, 3.96, 20.473], [9.374, 9.161, 20.789], [7.627, 2.112, 24.556], [4.256, 3.884, 18.982], [7.953, 3.864, 22.743], [6.685, 5.608, 20.93], [9.288, 2.293, 20.825], [2.376, 5.609, 24.554], [-0.021, 3.86, 22.55], [-0.06, 9.112, 24.509], [0.199, 0.351, 20.375], [0.378, 4.672, 17.141], [7.628, 9.11, 24.556], [5.549, 3.83, 20.516], [5.228, 3.864, 22.543], [2.847, 9.261, 19.079], [2.81, 2.171, 19.134], [0.069, 7.347, 20.338], [6.479, 3.862, 24.13], [2.382, 9.116, 24.552], [5.186, 9.114, 24.497], [3.818, 9.114, 23.023], [3.576, 1.995, 17.146], [9.07, 9.113, 23.034], [2.382, 2.113, 24.552], [-0.496, 9.015, 17.729], [2.698, 3.862, 22.735], [6.647, 1.882, 20.948], [3.621, 5.771, 17.28], [4.452, 4.538, 15.228], [2.703, 7.363, 22.743], [1.323, 2.193, 20.63], [3.818, 2.114, 23.022], [6.482, 0.361, 24.129], [-0.062, 2.114, 24.511], [9.07, 2.113, 23.035], [1.232, 3.861, 24.133], [5.45, 0.259, 20.418], [5.953, 5.411, 12.979], [7.951, 7.366, 22.738], [5.182, 5.613, 24.5], [1.232, 7.362, 24.134], [5.229, 7.361, 22.541], [-0.019, 7.365, 22.549], [4.146, 5.555, 20.898], [2.702, 0.365, 22.736], [1.628, 0.487, 18.905], [5.541, 0.715, 15.321], [1.237, 0.362, 24.134], [1.685, 3.933, 18.756], [5.433, 7.271, 20.424], [5.854, 8.167, 14.215], [9.34, 3.735, 16.249], [4.096, 2.057, 20.791], [-0.066, 5.617, 24.501], [1.411, 5.642, 20.774], [7.624, 5.615, 24.552], [3.816, 5.612, 23.025], [2.856, 5.66, 19.252], [5.186, 2.115, 24.496], [4.132, 9.218, 20.918], [9.347, 5.59, 20.956], [8.004, 5.477, 19.387], [6.572, 9.002, 20.036], [7.955, 0.362, 22.743], [-0.02, 0.361, 22.554], [5.23, 0.362, 22.543], [8.179, 9.194, 18.668], [9.066, 5.616, 23.028], [9.025, 0.615, 19.077], [1.218, 3.167, 16.152], [3.852, 7.455, 19.214], [0.517, 9.152, 15.116], [9.456, 10.159, 14.472], [5.655, 7.311, 12.398], [6.516, 6.279, 16.033], [6.979, 8.842, 17.113], [7.9, 1.931, 19.655], [4.217, 0.284, 18.792], [1.336, 8.999, 20.415], [7.255, 3.555, 19.255], [0.408, 6.383, 16.113], [5.28, 5.144, 16.957], [4.822, 4.118, 13.514], [1.129, 6.812, 18.61], [0.764, 8.147, 16.665], [5.295, 1.504, 17.045], [3.272, 3.683, 12.538], [8.778, 7.29, 19.098], [6.915, 7.979, 15.565], [8.484, 8.561, 14.938], [9.331, 5.436, 12.977], [5.966, 3.215, 16.907], [2.437, 8.755, 17.2], [5.957, 2.628, 13.666], [6.1, 6.012, 18.599]]}, "run_times": ["melt and quench of 2 cells with the learned potential PET-MAD, 64 runs (171 atoms): 3,231 to 6,951 s each on 4 vCPUs (AMD EPYC).", "r²SCAN relaxation, 127 runs (171 atoms): 97 to 907 s each on 16 vCPUs (AMD EPYC, Intel Xeon).", "HSE06 single point, 4 runs (171 atoms): 388 to 1,281 s each on 16 vCPUs (AMD EPYC, Intel Xeon)."]}